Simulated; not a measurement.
{"series": "Knocking N, kicked with any ligands of its own, off a rearranged form of amorphous Si₃N₄ with NH₂ and NH, along the normal, after a modification (6 in the cell, or 5.2 per nm²)", "what_changes": "the modifier, and with it the site", "about": "These values are gathered from the members' own records, and the series may have further members that aren't given here. A pair of members is compared in the methods that have both. The methods disagree on it if two put it in opposite orders, each by more than any stated margin, and it's otherwise too close to tell if one is within that margin. Signs are counted likewise. A percentage is null where the mean size is within the margin. Agreement between methods doesn't show that they're right.", "quantities": [{"quantity": "the least kick that takes it off, in eV", "methods_and_checks": ["Molecular dynamics in r²SCAN in VASP, on few k-points, with each threshold found to within 3%. Where surfaces are compared, each has one site, chosen for its few bonds to the host, and beside a foreign atom if any is. It needn't be the easiest site. A group's atoms all get the same velocity, and the threshold for a recoil of just one of them could be quite different. A sample was searched again in other functionals. Three thresholds in r²SCAN were checked against electron-beam damage. A threshold's largest part is the energy to free an atom, which was checked by 24 elements' cohesive energies, without zero-point or spin–orbit terms. In r²SCAN those are a mean of 0.36 eV (6%) off, and the differences between elements 0.51 eV (25%), of which 94% have the right sign. The three thresholds meet the marks that were set beforehand, and those differences miss theirs, of 20%. Neither check has a surface of this sort, so it's unchecked."], "members": [{"member": "added HCl: NH₄ from atom 87, with 0 bonds to the rest", "note": "Its own record lists doubts.", "r²SCAN": 5.75}, {"member": "added HF: NH₃ from atom 86, with 0 bonds to the rest", "r²SCAN": 0.563}]}, {"quantity": "the frozen removal energy, in eV", "methods_and_checks": ["In VASP, on few k-points. The energy to take the kicked atoms far away with every atom frozen, theirs and the slab's, as single points on the r²SCAN structure. The slab and the free atoms are each neutral, and each the lowest that a few starting spins led to. The other methods start from r²SCAN's electronic states, and only rVV10 has long-range dispersion. Nothing relaxes, so it's more than a desorption energy. It can't be measured."], "members": [{"member": "added HCl: NH₄ from atom 87, with 0 bonds to the rest", "note": "Its own record lists doubts.", "r²SCAN": 5.45, "r²SCAN+rVV10": 5.55, "PBEsol": 5.25, "RPBE": 4.76, "HSE06": 5.72}, {"member": "added HF: NH₃ from atom 86, with 0 bonds to the rest", "r²SCAN": 0.49, "r²SCAN+rVV10": 0.62, "PBEsol": 0.49, "RPBE": 0.2, "HSE06": 0.39}], "agreement": {"margin": 0.1, "all methods": {"on_each_member's_sign": {"agree": 2, "disagree": 0}, "on_each_pair's_order": {"agree": 1, "disagree": 0}}, "r²SCAN+rVV10 against r²SCAN": {"on_each_member's_sign": {"agree": 2, "disagree": 0}, "on_each_pair's_order": {"agree": 1, "disagree": 0}, "mean_difference": 0.115, "mean_absolute_difference_as_percent_of_the_mean_size": 3.9, "mean_absolute_difference_in_changes_between_members_as_percent_of_their_mean_size": 0.6}, "PBEsol against r²SCAN": {"on_each_member's_sign": {"agree": 2, "disagree": 0}, "on_each_pair's_order": {"agree": 1, "disagree": 0}, "mean_difference": -0.1, "mean_absolute_difference_as_percent_of_the_mean_size": 3.4, "mean_absolute_difference_in_changes_between_members_as_percent_of_their_mean_size": 4.0}, "RPBE against r²SCAN": {"on_each_member's_sign": {"agree": 2, "disagree": 0}, "on_each_pair's_order": {"agree": 1, "disagree": 0}, "mean_difference": -0.49, "mean_absolute_difference_as_percent_of_the_mean_size": 16.5, "mean_absolute_difference_in_changes_between_members_as_percent_of_their_mean_size": 8.1}, "HSE06 against r²SCAN": {"on_each_member's_sign": {"agree": 2, "disagree": 0}, "on_each_pair's_order": {"agree": 1, "disagree": 0}, "mean_difference": 0.085, "mean_absolute_difference_as_percent_of_the_mean_size": 6.2, "mean_absolute_difference_in_changes_between_members_as_percent_of_their_mean_size": 7.5}}}]}